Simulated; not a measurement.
{"formula": "LiSrAs", "space_group": "Pnma", "property": "Seebeck coefficient against doping and temperature", "of": {"carriers": "holes"}, "method": {"name": "Boltzmann equation at a constant relaxation time, on HSE06's bands with spin–orbit coupling, as our own script fitted them to its levels and r²SCAN's", "program": "The DFT code and BoltzTraP2 26.3.1", "known_error": "In our only tests with gaps over 1 eV in r²SCAN, on three oxides and TiCoSb, whose gaps reach 2.2 eV, it fell short of all 14 measured coefficients, typically by a third. Our checks add no k-points between the lines that a note describes, so a value can occasionally be off by several times what they show, above all where many bands cross near an edge, as in a supercell."}, "notes": ["Each mass is that of one parabolic band with as many holes and the same conductivity or Seebeck coefficient.", "The values without an axis are for grains of all orientations side by side.", "While one sign of carrier conducts, the coefficient depends on how the relaxation time changes with energy, and not on its length. The second set of values has scattering in proportion to the density of states, which in doped crystals missed measurements by more, nearly always falling short, and sometimes had the wrong sign.", "Doping only moves the Fermi level in the static crystal's bands, which is crude at 10²¹ per cm³. Phonon drag and polarons are left out, and whether the crystal can be so doped or so heated isn't calculated.", "The remaining notes are on the crystal's structure and ground state.", "The gap in r²SCAN is typically 20 to 30% too narrow, by our tests."], "values": {"net_doping_per_cm3": [1e+18, 1e+19, 1e+20, 1e+21], "seebeck_coefficient_microvolt_per_K": {"300 K": [394, 213, 91, 33], "600 K": [522, 328, 162, 64], "900 K": [596, 400, 218, 92]}, "seebeck_coefficient_with_scattering_by_density_of_states_microvolt_per_K": {"300 K": [314, 134, 41, 5], "600 K": [428, 236, 87, 13], "900 K": [499, 304, 131, 24]}, "seebeck_coefficient_by_axis_microvolt_per_K": {"a": {"300 K": [371, 188, 78, 30], "600 K": [495, 303, 146, 60], "900 K": [574, 378, 202, 84]}, "b": {"300 K": [425, 242, 102, 36], "600 K": [548, 353, 176, 70], "900 K": [617, 420, 234, 102]}, "c": {"300 K": [414, 232, 96, 33], "600 K": [536, 341, 167, 62], "900 K": [603, 406, 221, 87]}}, "conductivity_over_relaxation_time_1e18_per_ohm_m_s": {"300 K": [0.063, 0.59, 4.9, 34], "600 K": [0.052, 0.51, 4.6, 33], "900 K": [0.045, 0.45, 4.2, 32]}, "conductivity_over_relaxation_time_by_axis_1e18_per_ohm_m_s": {"a": {"300 K": [0.1, 0.88, 5.5, 31], "600 K": [0.066, 0.63, 5.0, 31], "900 K": [0.051, 0.5, 4.4, 30]}, "b": {"300 K": [0.04, 0.4, 4.3, 36], "600 K": [0.041, 0.41, 4.2, 35], "900 K": [0.04, 0.4, 4.0, 34]}, "c": {"300 K": [0.051, 0.5, 4.9, 35], "600 K": [0.048, 0.48, 4.6, 34], "900 K": [0.044, 0.44, 4.2, 32]}}, "undoped_seebeck_coefficient_microvolt_per_K": {"900 K": -65}, "undoped_seebeck_coefficient_with_scattering_by_density_of_states_microvolt_per_K": {"900 K": 227}, "undoped_seebeck_coefficient_by_axis_microvolt_per_K": {"a": {"900 K": 318}, "b": {"900 K": -436}, "c": {"900 K": 160}}, "undoped_conductivity_over_relaxation_time_1e18_per_ohm_m_s": {"900 K": 0.00019}, "undoped_conductivity_over_relaxation_time_by_axis_1e18_per_ohm_m_s": {"a": {"900 K": 0.00016}, "b": {"900 K": 0.00025}, "c": {"900 K": 0.00015}}, "undoped_carriers_of_each_sign_per_cm3": {"900 K": 2000000000000000.0}, "fermi_level_below_the_valence_band_top_eV": {"300 K": [-0.05, 0.02, 0.13, 0.41], "600 K": [-0.17, -0.05, 0.1, 0.4], "900 K": [-0.32, -0.14, 0.06, 0.38]}, "conductivity_mass_in_electron_masses": {"300 K": [0.44, 0.47, 0.58, 0.83], "600 K": [0.55, 0.56, 0.62, 0.84], "900 K": [0.62, 0.63, 0.67, 0.88]}, "seebeck_mass_in_electron_masses": {"300 K": [0.46, 0.5, 0.69, 1.1], "600 K": [0.62, 0.64, 0.73, 1.1], "900 K": [0.74, 0.75, 0.81, 1.1]}, "highest_power_factor_over_relaxation_time_1e10_W_per_m_K2_s": {"300 K": 4.1, "600 K": 14, "900 K": 27}, "doping_at_that_power_factor_per_cm3": {"300 K": 9e+19, "600 K": 1e+21, "900 K": 8e+20}, "seebeck_coefficient_at_that_power_factor_microvolt_per_K": {"300 K": 94, "600 K": 64, "900 K": 99}, "with_a_coefficient_of_at_least_100_microvolt_per_K": {"highest_power_factor_over_relaxation_time_1e10_W_per_m_K2_s": {"300 K": 4.1, "600 K": 13, "900 K": 27}, "doping_at_that_power_factor_per_cm3": {"300 K": 8e+19, "600 K": 3e+20, "900 K": 8e+20}, "seebeck_coefficient_at_that_power_factor_microvolt_per_K": {"300 K": 101, "600 K": 101, "900 K": 101}}, "gap_of_these_bands_eV": 1.65}, "structure": {"cell": {"a": 7.632, "b": 4.512, "c": 8.086}, "sites": [["Li", "4c", 0.1533, 0.25, 0.0702], ["Sr", "4c", 0.0078, 0.25, 0.7036], ["As", "4c", 0.2764, 0.25, 0.4048]], "relaxed_in": "r²SCAN", "starting_structure": "a measured one from the Crystallography Open Database"}, "ground_state": {"method": "r²SCAN", "program": "dft", "energy_above_hull_meV_per_atom": 0, "magnetic_order": "none"}, "notes_on_the_results": {"notes": ["The bands are r²SCAN's, corrected by a fit to HSE06's own levels at 39 k-points. Near the edges the fit misses a point that is left out of it by about 3 meV, on average.", "The bands have a gap of 1.65 eV, against a gap of 1.44 eV in r²SCAN with spin–orbit coupling.", "Within 0.3 eV of their top, the valence bands have maxima at Γ (one valley) and at Γ (one valley, 0.08 eV lower).", "The sums count the calculated bands' states within 1.2 eV of the band edges, with BoltzTraP2's limit on the Fermi function's argument (fd._FD_XMAX) set to 60. For the second set, our script finds the mean squared velocity at each energy in bins of 0.005 meV, on up to eight randomly shifted k-meshes.", "BoltzTraP2 interpolated the bands from 547 k-points that symmetry leaves distinct, and misses further points near the edges by about 1 meV. The crystal's lattice planes lie up to 8.1 Å apart, so each k-point near a band edge was put on a line of 12 across the zone, at right angles to those planes. As a check, the sums were repeated with lines of half as many, and with a Fourier series that is smoother from one line to the next, each time with other random shifts. That changes the given tables of Seebeck coefficients and conductivities by 4% or less, with a coefficient's size taken as at least 86 μV/K and at most 500.", "The undoped values hang on the gap, and the coefficient above all on the assumption that electrons and holes have the same relaxation time. At 900 K the two sets disagree even in its sign, so the bands alone don't settle it. At 900 K they hold only for a perfect crystal, since a real one's defects can outnumber so few carriers. At 300 and 600 K so few carriers cross the gap that they aren't given.", "The highest power factor is sought among the dopings of 10¹⁷ to 10²¹ per cm³ that give the coefficient the carriers' own sign, and leave the Fermi level within 0.5 eV of the gap. At 600 K it is still rising at one of those limits. At 300, 600 and 900 K its coefficient is under 100 μV/K in size, so the carriers' own conduction of heat would leave a poor thermoelectric."]}, "run_times": {"this_property": ["r²SCAN+SOC single point with band energies, 5 runs (12 atoms, 45 k-points): from 6 s (bands at 9 k-points) to 36 s (bands at 103 k-points) on 16 vCPUs, summing to 99 s.", "Gaussian-process model of a hybrid's correction to the bands, 3 runs: 1 to 2 s each on 4 vCPUs (AMD EPYC), summing to 5 s.", "HSE06+SOC single point with band energies, 2 runs (12 atoms, 16 k-points, light settings): 72 s (bands at 12 k-points) and 86 s (bands at 18 k-points) on 16 vCPUs (AMD EPYC).", "r²SCAN+SOC single point with band energies, 3 runs (12 atoms, 45 k-points): from 43 s (bands at 115 k-points) to 57 s (bands at 114 k-points) on 16 vCPUs (Intel Xeon), summing to 2.6 min.", "BoltzTraP2, band interpolation and Boltzmann transport, 3 runs (12 atoms, 10 bands): from 13 s (547 irreducible k-points) to 18 s (391 irreducible k-points) on 4 vCPUs (AMD EPYC), summing to 49 s.", "BoltzTraP2, band interpolation and search for valleys (12 atoms, 10 bands, 209 irreducible k-points): 7 s on 4 vCPUs (AMD EPYC).", "Together these used 1.9 vCPU-hours."]}}